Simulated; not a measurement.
{"film": "amorphous InGaZnO₄ of low density (5.24 g/cm³)", "defect": "one added H", "method": "Plane-wave PAW DFT in VASP 6.6.1, with the potentials In_d, Ga_d_GW, Zn, O and H, at 450 eV, in a periodic amorphous cell of about 72 metal atoms, made self-consistent at the one k-point (¼, ¼, ¼). Each run begins with a rough one in PBEsol, which in a charged cell gives a BRMIX warning, as it starts from neutral atoms. Every run is a single point at a structure that r²SCAN relaxed in our DFT code, in a cell that a learned potential had quenched. A defect's structure is a minimum from a search about one site. It needn't be the lowest there, nor its charge the stable one. The cell has one defect for about 100 O, and a uniform background cancels any charge. Its O are matched to the perfect film's by the least movement, which also names any vacant site, and a distance from the defect is from the nearest of that site and its H. r²SCAN and LAK are meta-GGAs, and HSE06 is a screened hybrid. A shift is a core electron's binding energy, as XPS sees it, less its element's mean in the perfect cell. An initial-state shift has no hole, and is that of the depth of r²SCAN's 1s level, for the metals too. A shift with the hole comes from the cost in total energy of taking an electron from one atom's O 1s, In 3d, Ga 2p or Zn 2p shell and out of the cell, while the valence electrons relax, without spin, and the atoms and the other core electrons are held. That cost less the 1s level's depth is set against its mean over eight O, or two atoms of that metal, drawn at random from the perfect cell, and the difference is added to the initial-state shift. A defect's cell is aligned with the perfect one on the levels of the half of the atoms that lie furthest from the defect. The atoms described are any hydroxyl's O, the nearest metal to any H on metal and, where electrons are trapped, the nearby metal or pair of metals whose spheres gain most s electrons in r²SCAN. Beside an H, those must also match the metals that hold the electrons in our DFT code. If that leaves no O or no metal, the most changed one is added, which is that within 4 Å whose 1s level the defect moves most, up or down. In, Ga and Zn count as bonded to O within 2.65, 2.35 and 2.5 Å, and to H within 2.45, 2.2 and 2.25, and H to O within 1.3.", "film's_making": "The film is modelled by 8 cubic, periodic and stoichiometric cells of 168 atoms, with no surface and no hydrogen of their own. A learned potential cooled each from a melt, at 10 K/ps from 1,900 to 700 K, in a swollen box that it then released, which left it less dense, with wider voids. r²SCAN relaxed the cells to zero pressure, though a cube keeps a shear stress of about 1 GPa, and aged them: it put a vacancy (neutral, and +2) or a proton at each O, or a hydride beside each metal atom, relaxed, undid that and relaxed again, and kept any form that was over 0.04 eV lower with no O–O or metal–metal bond. A wider search can still find lower ones. A sputtered or ALD film isn't made so, and its structure may differ.", "known_errors": "An initial-state shift can have the wrong sign beside a defect: in our first 450 or so defects, r²SCAN's hole added 0.4 to 1.0 eV at a hydroxyl, and took 0.3 to 1.0 eV from a metal with trapped electrons, 0.2 ± 0.1 from a hydride's metal and 0.1 ± 0.2 from an O beside a vacancy. Beside a charged defect that was alone, with no free carriers, the shifts would be roughly 0.2 eV higher for each positive charge and lower for each negative one, which can be 100% of them, and that isn't added. The few drawn atoms leave the zero of the shifts with a hole unsure by about 0.04 eV, or 8% of a shift of 0.5 eV. In five defects' cells, a cutoff of 600 eV or four k-points moved r²SCAN's shifts by at most 0.01 eV, or 2% of their mean size. Between gases, such shifts were within about 5% of those of PySCF with all electrons, though each metal had only two or three gases. No larger cell was tried, and no second code has repeated a film.", "lab_check": "Against hydroxyls' measured O 1s shifts in eight crystalline hydroxides and oxyhydroxides, r²SCAN's were 14% (0.16 eV) off on average, mostly too small, which passes our bar of 25%. LAK's and HSE06's were 12% off. In amorphous InGaZnO₄, ZnGa₂O₄ and ZnAl₂O₄, seven separations of O 1s from a metal's line, less the same in that metal's own oxide, were 92% (0.23 eV) off in r²SCAN, which misses that bar, though the sources themselves scatter by 0.1 to 0.3 eV. The shifts of metal–metal bonds in GaSe and InSe had the right sign and were 33% too small, but are too few for a test. No shift at a vacancy or a hydride was checked.", "series": "XPS shifts: added H atoms in amorphous InGaZnO₄ of low density (5.24 g/cm³)", "cell": {"name": "cell 4, site 124", "atoms_with_no_defect": "In24 Ga24 Zn24 O96", "side_Å": 13.5, "film's_density_g/cm³": 5.24}, "charge": "−1", "hydrogen_is": "H on metal", "atoms_within_4_Å_of_the_defect_or_described_below,_by_their_numbers_in_this_cell,_xyz_in_Å": "H 168: 0.00 0.00 0.00; Zn 52: -1.71 -0.27 -0.60; In 2: 0.58 1.59 -0.85; O 124: -1.99 0.50 1.33; O 83: 1.56 -2.08 -0.16; O 137: -1.24 1.25 -1.94; Zn 50: 1.33 -1.37 -1.93; Ga 41: 2.39 -0.95 0.97; O 88: -1.52 -2.24 -0.69; O 90: 2.66 0.78 0.38; In 1: -0.57 -0.38 2.74; O 146: 1.86 0.44 -2.14; O 97: 0.42 2.69 0.97; O 78: 1.49 -0.42 2.54; In 21: -0.12 -3.21 0.45; In 6: 1.83 1.68 2.21; Zn 51: -1.44 2.35 1.88; O 167: -0.93 -2.43 2.27; O 135: -0.14 1.67 3.38; O 163: -3.53 -0.70 -1.40; O 149: 1.16 3.18 -2.05", "about_this_form": ["This form came from a search for H on metal, which usually isn't the lowest at this charge: in r²SCAN a hydroxyl beside a metal–metal bond is often lower.", "The film doesn't go back once this defect is undone, so its changes include a lasting rearrangement."], "atoms": [{"line": "O 1s of atom 137", "is": "the most changed O within 4 Å", "neighbours_(and_how_many_O_each_metal_has)": "Zn at 2.00 Å (4 O), Zn at 2.02 Å (4 O), Zn at 2.08 Å (4 O), In at 2.15 Å (5 O)", "from_the_defect_Å": 2.62, "in_the_perfect_film": "Zn at 1.96 Å (4 O), Zn at 2.08 Å (4 O), Zn at 2.11 Å (4 O), In at 2.14 Å (5 O)", "moved_from_there_Å": 1.07, "initial-state_shift_in_r²SCAN_eV": -0.41, "of_which_the_change_from_the_perfect_film_eV": -0.37, "shift_with_the_hole_eV": {"r²SCAN": -0.69, "LAK": -0.71, "HSE06": -0.75}}, {"line": "Zn 2p of atom 52", "is": "the nearest metal to an H on metal", "neighbours": "O at 1.99, 2.03, 2.08 and 2.09 Å; H at 1.83 Å; nearest metal Zn at 2.93 Å", "from_the_defect_Å": 1.83, "in_the_perfect_film": "O at 1.96, 1.96, 2.01 and 2.02 Å; nearest metal Zn at 2.89 Å", "moved_from_there_Å": 0.26, "initial-state_shift_in_r²SCAN_eV": -0.16, "of_which_the_change_from_the_perfect_film_eV": 0.19, "shift_with_the_hole_eV": {"r²SCAN": -0.37, "LAK": -0.35, "HSE06": -0.41}}], "other_atoms_within_4_Å": {"columns": "the atom (and its neighbours), its distance from the defect in Å, its initial-state shift in r²SCAN, and the change in that from the perfect film, in eV", "rows": ["In 2 (5 O and 1 H, was 5 O) 1.90 -0.34 -0.18", "O 124 (In2Zn2) 2.44 0.07 -0.26", "O 83 (InGaZn) 2.60 0.06 0.02", "Zn 50 (3 O, was 4 O) 2.72 0.45 0.54", "Ga 41 (4 O) 2.75 0.23 -0.04", "O 88 (InZn2) 2.80 -0.69 0.05", "O 90 (In2Ga2, was In2Ga) 2.80 0.00 -0.01", "In 1 (5 O) 2.82 0.37 -0.15", "O 146 (In2GaZn) 2.87 -0.39 0.11", "O 97 (In2Zn2) 2.89 0.26 -0.07", "O 78 (In2Ga, was In2GaZn) 2.97 0.29 -0.20", "In 21 (5 O) 3.24 -0.39 0.13", "In 6 (5 O) 3.33 0.27 -0.08", "Zn 51 (5 O) 3.34 -0.01 -0.05", "O 167 (In2Ga) 3.45 0.04 0.01", "O 135 (In2GaZn) 3.77 0.26 -0.24", "O 163 (GaZn3) 3.86 -0.07 -0.08", "O 149 (In3) 3.96 -0.52 -0.15"]}, "initial-state_shifts_in_r²SCAN_of_the_cell's_96_O": {"mean_change_from_the_perfect_film_of_the_12_within_4_Å_eV": -0.1, "greatest_eV": {"here": 0.84, "at_the_same_sites_in_the_perfect_film": 0.77}, "number_over_+0.8_eV": {"here": 2, "at_the_same_sites_in_the_perfect_film": 0}}, "rough_addition_to_the_shifts_beside_the_defect_if_it_were_alone,_with_no_background_or_free_carriers,_as_a_point_charge_in_the_film's_calculated_static_permittivity_eV": -0.25, "mean_seconds_for_one_hole_on_16_vCPUs,_with_the_last_two_starting_from_r²SCAN's_orbitals": {"the start in PBEsol": 374, "r²SCAN": 498, "LAK": 602, "HSE06": 2925}, "run_times": ["r²SCAN ground state, with core levels and field gradients, in VASP, 2 runs (168 to 169 atoms): 655 to 1,179 s each on 16 vCPUs (AMD EPYC).", "single points with a core hole in r²SCAN, then LAK, then HSE06, in VASP, 2 runs (169 atoms): 3,927 to 4,874 s each on 16 vCPUs (AMD EPYC, Intel Xeon).", "LAK ground state, with core levels and field gradients, in VASP (169 atoms): 810 s on 16 vCPUs (Intel Xeon).", "HSE06 ground state, with core levels and field gradients, in VASP (169 atoms): 4,515 s on 16 vCPUs (AMD EPYC)."]}